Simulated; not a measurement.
{"formula": "Hf2ZrPd4As4", "space_group": "Pm", "property": "electric field gradients and quadrupole couplings", "method": {"name": "r²SCAN", "program": "dft", "known_error": "In our tests on 74 crystals, 83 quadrupole couplings of various elements lay typically 10% from the measured ones, and within 25% four times in five, though small ones can be far off."}, "notes": ["The gradients are for atoms at rest. Vzz is the tensor's principal value of largest size. A coupling is the size of eQVzz/h, for the isotope's tabulated quadrupole moment Q (Stone, IAEA, INDC(NDS)-0833, 2021). A site's number counts its element's sites in the structure's order.", "Spin–orbit coupling is left out, which can move the gradients at and beside Hf. In our tests it moved some heavy elements' by next to nothing, and Bi's in Bi₂Se₃ by over half."], "caution": "Some of these results are doubtful; see the notes after them.", "values": {"sites": {"Hf1": {"Vzz_1e21_V_per_m2": -8.9, "asymmetry": 0.26, "isotope": "177Hf", "quadrupole_coupling_size_MHz": 725, "highest_NQR_line_MHz": 154}, "Hf2": {"Vzz_1e21_V_per_m2": -8.21, "asymmetry": 0.03, "isotope": "177Hf", "quadrupole_coupling_size_MHz": 669, "highest_NQR_line_MHz": 143}, "Zr": {"Vzz_1e21_V_per_m2": 4.78, "asymmetry": 0.79, "isotope": "91Zr", "quadrupole_coupling_size_MHz": 20.3, "highest_NQR_line_MHz": 5.57}, "Pd1": {"Vzz_1e21_V_per_m2": null}, "Pd2": {"Vzz_1e21_V_per_m2": null}, "Pd3": {"Vzz_1e21_V_per_m2": null}, "Pd4": {"Vzz_1e21_V_per_m2": null}, "As1": {"Vzz_1e21_V_per_m2": -2.59, "asymmetry": 0.99, "isotope": "75As", "quadrupole_coupling_size_MHz": 19.5, "highest_NQR_line_MHz": 11.2}, "As2": {"Vzz_1e21_V_per_m2": -15.5, "asymmetry": 0.93, "Vzz_axis": "towards a neighbouring Hf", "isotope": "75As", "quadrupole_coupling_size_MHz": 117, "highest_NQR_line_MHz": 66.2}, "As3": {"Vzz_1e21_V_per_m2": 11.6, "asymmetry": 0.12, "Vzz_axis": "towards a neighbouring Pd", "isotope": "75As", "quadrupole_coupling_size_MHz": 87.4, "highest_NQR_line_MHz": 43.8}, "As4": {"Vzz_1e21_V_per_m2": 5.72, "asymmetry": 0.52, "Vzz_axis": "at 18° to its shortest bond (to Pd)", "isotope": "75As", "quadrupole_coupling_size_MHz": 43.0, "highest_NQR_line_MHz": 22.5}}}, "structure": {"cell": {"a": 6.599, "b": 3.908, "c": 7.692, "beta": 90.47}, "sites": [["Hf", "1a", 0, 0, 0], ["Hf", "1a", 0.4944, 0, 0.1302], ["Zr", "1b", 0.5763, 0.5, 0.5093], ["Pd", "1a", 0.408, 0, 0.7588], ["Pd", "1a", 0.8967, 0, 0.3805], ["Pd", "1b", 0.1899, 0.5, 0.2572], ["Pd", "1b", 0.6765, 0.5, 0.8813], ["As", "1a", 0.2928, 0, 0.4454], ["As", "1a", 0.8166, 0, 0.6952], ["As", "1b", 0.2694, 0.5, 0.9341], ["As", "1b", 0.7833, 0.5, 0.1939]], "relaxed_in": "r²SCAN", "starting_structure": "a calculated one from the Open Quantum Materials Database"}, "ground_state": {"method": "r²SCAN", "program": "dft", "energy_above_hull_meV_per_atom": 1, "magnetic_order": "none"}, "notes_on_the_results": {"notes": ["In 10²¹ V/m², Vzz comes out as −2.85 (asymmetry 0.06) at Pd1, −2.8 (asymmetry 0.27) at Pd2, +1.7 (asymmetry 0.32) at Pd3 and +3.32 (asymmetry 0.07) at Pd4. That isn't given as a value, since it's what is left of large parts that cancel, on which our codes have disagreed.", "By Löwdin's projections, As2's p orbital along the axis of Vzz holds 1.35 electrons, and the two across it 1.20 each on average; As3's p orbital along the axis of Vzz holds 1.19 electrons, and the two across it 1.30 each on average; As4's p orbital along the axis of Vzz holds 1.26 electrons, and the two across it 1.30 each on average. These counts move charge from anions to cations, so they compare only between sites with like neighbours, and to about 0.03 electron. In our tests an imbalance of under 0.2 electron followed the gradient poorly.", "At Hf1, Hf2 and Zr, a coarser mesh of k-points may change the gradient by up to a quarter, or by 0.04 × 10²¹ V/m² where it is small.", "Where the asymmetry is near 1, Vzz's sign and axis say little."]}, "run_times": {"this_property": ["r²SCAN single point with electric field gradients, 2 runs (11 atoms): 31 s (450 k-points) and 55 s (924 k-points) on 16 vCPUs (AMD EPYC).", "r²SCAN single point (11 atoms, 450 k-points): 41 s on 16 vCPUs (AMD EPYC).", "Together these used 34 vCPU-minutes."]}}